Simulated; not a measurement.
{"formula": "ZrFe5Si3", "space_group": "P4/mmm", "property": "electric field gradients and quadrupole couplings", "method": {"name": "r²SCAN", "program": "dft", "known_error": "In our tests on 74 crystals, none a known magnet or with a U, 83 quadrupole couplings lay typically 10% from the measured ones, but small ones can be far off, and in four salts with nearly degenerate d orbitals Fe's Mössbauer splittings were mostly 1.6 to 3 times too large."}, "notes": ["The gradients are for atoms at rest. Vzz is the tensor's principal value of largest size. A coupling is the size of eQVzz/h, for the isotope's tabulated quadrupole moment Q (Stone, IAEA, INDC(NDS)-0833, 2021). A site's number counts its element's sites in the structure's order.", "The gradients are those of the magnetic state, whose order, uneven filling of the orbitals or slight distortion can give a site a gradient or an asymmetry that the structure's symmetry forbids. Where it makes a site's atoms differ, the largest is given. An NQR line leaves out the hyperfine field of that order, which would split it.", "The remaining notes are on the crystal's structure and ground state.", "r²SCAN puts the magnetic metals Cr, Fe and Co too low in energy beside many of their compounds, so one that has been made can seem unstable, most of all where that element is among its competing phases.", "r²SCAN can give a metal moments that are too large, or that the real one lacks, and can choose the wrong order."], "caution": "The crystal's structure or ground state is in some doubt; see the notes after the results.", "structure": {"cell": {"a": 3.662, "c": 8.728}, "sites": [["Zr", "1a", 0, 0, 0], ["Fe", "1d", 0.5, 0.5, 0.5], ["Fe", "4i", 0, 0.5, 0.3021], ["Si", "1b", 0, 0, 0.5], ["Si", "2h", 0.5, 0.5, 0.1337]], "relaxed_in": "r²SCAN", "starting_structure": "a calculated one, made by putting other elements into a structure from the Materials Project or the Crystallography Open Database and relaxing it with the learned potential PET-OMat"}, "values": {"sites": {"Zr": {"Vzz_1e21_V_per_m2": 0.7, "asymmetry": 0.0, "Vzz_axis": "along c", "isotope": "91Zr", "quadrupole_coupling_size_MHz": 2.98, "highest_NQR_line_MHz": 0.894}, "Fe1": {"Vzz_1e21_V_per_m2": -4.22, "asymmetry": 0.0}, "Fe2": {"Vzz_1e21_V_per_m2": -4.2, "asymmetry": 0.09}, "Si1": {"Vzz_1e21_V_per_m2": -0.8, "asymmetry": 0.0}, "Si2": {"Vzz_1e21_V_per_m2": 1.54, "asymmetry": 0.0}}}, "ground_state": {"method": "r²SCAN", "program": "dft", "energy_above_hull_meV_per_atom": 13, "magnetic_order": "antiferromagnetic"}, "notes_on_the_results": {"notes": ["At Fe1, Fe2, Si1 and Si2, a coarser mesh of k-points may change the gradient by up to a quarter, or by 0.04 × 10²¹ V/m² where it is small.", "The remaining notes are on the crystal's structure and ground state.", "The crystal's relaxation moved far from the starting structure."]}, "run_times": {"this_property": ["r²SCAN single point with electric field gradients, 2 runs (18 atoms, spin-polarised): 26 s (392 k-points) and 39 s (864 k-points) on 16 vCPUs."]}}